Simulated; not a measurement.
{"property": "hyperfine couplings of a paramagnetic defect, as ESR and ENDOR would see them", "host": "silicon", "formula": "Si", "defect": "Au on a site of Si next to In on a site of Si", "symbol": "Au_Si–In_Si", "charge": -1, "spin_S": "1/2", "method": "Every coupling is calculated by DFT, and not measured, in the plane-wave PAW program VASP 6.6.1 (a patched build), with the tensors as in Szász, Hornos, Marsman and Gali (Phys. Rev. B 88, 075202). Each is under its method's name: the screened hybrid HSE06; DD-PBE0, an unscreened hybrid with a share of 1/ε∞ = 0.089 of exact exchange (with ε∞ from HSE06 in our DFT code); the meta-GGA r²SCAN; or the GGA PBEsol. With less exact exchange a trapped carrier tends to spread further. The cell has 216 sites, on r²SCAN's lattice from our DFT code, with the Γ point alone, a cutoff of 400 eV and the PAW files Au, In and Si_GW. The starting structure and the spin came from an earlier search over sites, shapes and spins, in r²SCAN and HSE06 in our DFT code. That state was first relaxed more tightly in HSE06 in that program. HSE06 relaxed it at that spin, aiming at forces under 0.05 eV/Å. Each method was then made self-consistent at that one structure and spin, from HSE06's orbitals. To show the one k-point's error, which is probably smaller in the hybrids, PBEsol was also run on a 2×2×2 Monkhorst–Pack mesh. The contact term includes VASP's perturbative term for the core's polarisation at Au, which VASP finds with a GGA's potential in every method. It leaves out the frozen core's polarisation at In and Si. No quadrupole coupling is given for In and Au, as the field gradient there depends too much on the PAW file or on spin–orbit coupling. The calculation is scalar-relativistic, with no spin–orbit coupling, and so has no g shift and no orbital term. It has no vibrations either. Nuclear spins, moments and abundances are from EasySpin's table, after Stone (IAEA INDC(NDS)-0658 and 0650).", "lab_check": "For transition-metal guests' own nuclei, the method missed its check against 28 measured couplings: HSE06's median error in a coupling's size was 39%, with 8 within 30%. DD-PBE0's was 39%, r²SCAN's 51% and PBEsol's 48%. Even the 16 d³ and d⁵ ions of V to Fe, which have little orbital moment, were all too small in size in HSE06, by 30 to 57%. The 5 d⁷ and d⁸ ions of Co, Ni and Cu, whose orbital term is left out, were all too large, by 15 to 216%. For nuclei other than transition-metal guests' own, the method passed its check against 73 measured couplings of 45 centres: HSE06's median error in a coupling's size was 7%, with 65 within 30%. DD-PBE0's was 7%, r²SCAN's 10% and PBEsol's 19%. HSE06's median error in 16 measured quadrupole couplings' sizes was 8%, and 58 of 71 centres had the point group of their source's model. Signs weren't checked, and many of the measured values were read from abstracts or from others' tables. Another 8 measured centres have no finished calculation.", "known_error": "In tests in HSE06 on a few centres, the largest coupling of the atom with the most spin changed by up to 7% in a cell twice as large (5 centres, in SiC, AlN, Si₃N₄ and HfO₂), by up to 3% with a higher cutoff and finer grids (9 centres), and by under 1% when relaxed further (10). In the first two of those tests, weaker couplings changed by up to 11% and 6%. All of those were at the Γ point. For five more centres in smaller cells of InGaZnO₄, In₂O₃ and ZnO, three of them at a mean-value point, the higher cutoff and finer grids changed none by over 4%. In narrower gaps the spin reaches further, and the errors are larger: for Se⁺ in Si, in PBEsol, 512 sites on a mesh changed the nearest Si's coupling by about 20%, and a weaker one by over a factor of two. Each PAW file was tested on a few small radicals or free ions, against all-electron X2C in PySCF in the same functional, with the coupling's operator by our own code. Each isotope below has VASP's error in a for the worst test with s-like spin, and for the worst with pure p or d spin, whose a comes from polarisation alone, where there was such a test. Those errors are percentages of the all-electron HSE06 value, and a positive one lies on the side away from zero. With p or d spin, much of r²SCAN's and PBEsol's difference from HSE06 in a is this error in the core's treatment, so b and the atoms' spins compare the functionals more fairly. The field gradients weren't tested in that way. Quadrupole couplings of B, Zn, Ga, Ge and In may be somewhat off. Searching 61 defects again, with three times the random moves, found a lower state at 7 of their 183 stable charges (4%).", "definitions": "Couplings are for H = S·A·I, with the state's whole spin S, and include the sign of the isotope's magnetic moment. The isotropic part a is the contact term. The axial part b is half of the dipolar principal value of largest size, so an axial tensor has a + 2b along its axis and a − b across it. At g = 2, 28.0 MHz splits a line by 1 mT. Vzz is the electric field gradient's principal value of largest size, and η is |Vxx − Vyy|/|Vzz|. In the methods other than HSE06, b and Vzz are from the principal values whose axes lie nearest to HSE06's. An atom's spin is the net spin, in electrons, of all the space that is nearer to it than to any other atom, so a vacancy's is shared among its neighbours. The parts by angular momentum are those within its PAW sphere, which misses much of a diffuse orbital and can take in some of a neighbour's. Places are in Å from the defect's middle. They and the axes are in the Cartesian frame of the primitive cell below. A small v is a vacancy.", "notes": ["In PBEsol on the mesh a level is partly filled, or a filled one lies above an empty one, so there the state isn't a gapped ground state at this spin.", "Spin lies in the d shell of Au. Except in high-spin d⁵ and octahedral d³, the missing orbital term can change its couplings by up to a factor of three, or even their sign.", "The energy changes little in HSE06 as the spin is shared otherwise among its atoms, so a real centre may share it otherwise, or show an average."], "structure_in_HSE06": {"in_words": "One Au lies 0.43 Å from a 4-fold site of Si, with 3 Si at 2.36 to 2.41 Å and 1 In at 2.74 Å. One In lies on a 4-fold site of Si, with 3 Si at 2.54 Å and 1 Au at 2.74 Å. Those two atoms are 2.74 Å apart.", "atoms_as_element_x_y_z_spin": ["Au 0.84 0.76 0.76 0.18", "In -0.84 -0.76 -0.76 0.01", "Si 1.85 2.05 -0.93 0.06", "Si 1.85 -0.93 2.05 0.06", "Si -0.91 1.94 1.94 0.25", "Si -2.28 0.74 -2.21 0.01", "Si -2.28 -2.22 0.74 0.01", "Si 0.67 -2.21 -2.21 0.04"]}, "spin_on_all_atoms_by_element": {"HSE06": {"Au": 0.18, "In": 0.01, "Si": 0.82}, "DD-PBE0": {"Au": 0.16, "In": 0.01, "Si": 0.83}, "r²SCAN": {"Au": 0.17, "In": 0.01, "Si": 0.83}, "PBEsol": {"Au": 0.14, "In": 0.01, "Si": 0.85}, "PBEsol on the mesh": {"Au": 0.15, "In": 0.01, "Si": 0.84}}, "isotopes": {"¹¹⁵In": {"I": "9/2", "γ/2π_MHz/T": 9.386, "Q_barn": 0.77, "natural_abundance_percent": 95.71, "tests_on_radicals": {"with s-like spin": {"all_electron_a_in_HSE06_MHz": 3007, "VASP's_error_percent": {"HSE06": -1, "r²SCAN": 1, "PBEsol": 4}}, "with pure p spin": {"all_electron_a_in_HSE06_MHz": -489, "VASP's_error_percent": {"HSE06": 8, "r²SCAN": 53, "PBEsol": 2}}, "VASP's_error_in_b_in_HSE06_percent": 2}}, "¹⁹⁷Au": {"I": "3/2", "γ/2π_MHz/T": 0.741, "Q_barn": 0.547, "natural_abundance_percent": 100.0, "tests_on_radicals": {"with pure d spin": {"all_electron_a_in_HSE06_MHz": -179, "VASP's_error_percent": {"HSE06": -9, "PBEsol": 14}}, "with s-like spin": {"all_electron_a_in_HSE06_MHz": 2786, "VASP's_error_percent": {"HSE06": 5, "r²SCAN": 8, "PBEsol": 12}}, "VASP's_error_in_b_in_HSE06_percent": 25}}, "²⁹Si": {"I": "1/2", "γ/2π_MHz/T": -8.465, "natural_abundance_percent": 4.6832, "tests_on_radicals": {"with s-like spin": {"all_electron_a_in_HSE06_MHz": -416, "VASP's_error_percent": {"HSE06": 1, "r²SCAN": -5, "PBEsol": 2}}, "with pure p spin": {"all_electron_a_in_HSE06_MHz": -145, "VASP's_error_percent": {"HSE06": 3, "r²SCAN": -15, "PBEsol": 8}}, "VASP's_error_in_b_in_HSE06_percent": -1}}}, "about_the_shells": "No symmetry was imposed on the runs. The approximate point group has those of the crystal's operations that keep the nearby atoms within 0.07 Å (0.2 Å in a flexible network, if its bonds match), and the main spins and their couplings within 15%, in HSE06 or on a mesh if one was run. Spins and tensors are averaged over it, since the supercell and its k-point often have less symmetry than the defect. Where they split like nuclei by more than that, the group found is too low. A shell is the nuclei of one element that lie about as far from the defect's middle and whose principal values match within about 5% of the largest, by symmetry or by chance. Its values are their mean, and its place, neighbours and axis are those of one of them. Only the defect's own atoms, those with the most spin and the most strongly coupled are given, and none that lies nearly as close to the defect's image in the next cell. The values are for one frozen structure, whose spin can be gathered on fewer atoms than ESR finds. A real centre that hops or tunnels between like distortions shows their average, and one on another of the host's sites may differ.", "approximate_point_group": "Cs", "shells": [{"nucleus": "¹¹⁵In", "count": 1, "role": "the defect's own", "place_Å": "-0.84 -0.76 -0.76", "from_the_nearest_atom_with_the_most_spin_Å": 3.82, "neighbours": "3 Si at 2.54 Å and 1 Au at 2.74 Å", "spin_on_each_atom": {"HSE06": 0.006, "DD-PBE0": 0.009, "r²SCAN": 0.007, "PBEsol": 0.013, "PBEsol on the mesh": 0.012}, "spin_in_its_sphere_in_HSE06": {"s": -0.002, "p": 0.003, "d": 0.008}, "isotropic_a_MHz": {"HSE06": -50.8, "DD-PBE0": -43.6, "r²SCAN": -48.6, "PBEsol": -29.9, "PBEsol on the mesh": -29.9}, "axial_b_MHz": {"HSE06": 5.6, "DD-PBE0": 6.8, "r²SCAN": 6.4, "PBEsol": 8.7, "PBEsol on the mesh": 6.93}, "principal_values_in_HSE06_MHz": [-57.6, -55.1, -39.6], "axis_of_b_in_HSE06": "0.63 -0.55 -0.55"}, {"nucleus": "¹⁹⁷Au", "count": 1, "role": "the defect's own", "place_Å": "0.84 0.76 0.76", "from_the_nearest_atom_with_the_most_spin_Å": 2.41, "neighbours": "3 Si at 2.36 to 2.41 Å and 1 In at 2.74 Å", "spin_on_each_atom": {"HSE06": 0.177, "DD-PBE0": 0.163, "r²SCAN": 0.165, "PBEsol": 0.139, "PBEsol on the mesh": 0.148}, "spin_in_its_sphere_in_HSE06": {"s": -0.001, "p": 0.08, "d": 0.042}, "isotropic_a_MHz": {"HSE06": -24.9, "DD-PBE0": -14.5, "r²SCAN": -25.3, "PBEsol": -2.94, "PBEsol on the mesh": -2.49}, "core's_part_of_a_in_HSE06_MHz": -5.0, "axial_b_MHz": {"HSE06": 19.0, "DD-PBE0": 17.2, "r²SCAN": 17.8, "PBEsol": 14.5, "PBEsol on the mesh": 14.9}, "principal_values_in_HSE06_MHz": [-47.6, -40.3, 13.2], "axis_of_b_in_HSE06": "0.79 -0.43 -0.43"}, {"nucleus": "²⁹Si", "count": 1, "role": "the one with the most spin in HSE06", "place_Å": "-0.91 1.94 1.94", "neighbours": "3 Si at 2.34 to 2.36 Å and 1 Au at 2.41 Å", "spin_on_each_atom": {"HSE06": 0.253, "DD-PBE0": 0.226, "r²SCAN": 0.24, "PBEsol": 0.183, "PBEsol on the mesh": 0.193}, "spin_in_its_sphere_in_HSE06": {"s": 0.019, "p": 0.096}, "isotropic_a_MHz": {"HSE06": -161, "DD-PBE0": -139, "r²SCAN": -156, "PBEsol": -116, "PBEsol on the mesh": -128}, "axial_b_MHz": {"HSE06": -30.8, "DD-PBE0": -27.5, "r²SCAN": -28.8, "PBEsol": -22.4, "PBEsol on the mesh": -23.0}, "principal_values_in_HSE06_MHz": [-222, -130, -130], "axis_of_b_in_HSE06": "0.60 -0.56 -0.56"}, {"nucleus": "²⁹Si", "count": 2, "place_Å": "3.23 0.61 -2.17", "from_the_nearest_atom_with_the_most_spin_Å": 5.98, "neighbours": "4 Si at 2.35 to 2.37 Å", "spin_on_each_atom": {"HSE06": 0.033, "DD-PBE0": 0.032, "r²SCAN": 0.032, "PBEsol": 0.029, "PBEsol on the mesh": 0.032}, "spin_in_its_sphere_in_HSE06": {"s": 0.002, "p": 0.011, "d": 0.002}, "isotropic_a_MHz": {"HSE06": -20.2, "DD-PBE0": -18.4, "r²SCAN": -22.7, "PBEsol": -17.4, "PBEsol on the mesh": -21.2}, "axial_b_MHz": {"HSE06": -3.88, "DD-PBE0": -3.69, "r²SCAN": -3.77, "PBEsol": -3.13, "PBEsol on the mesh": -3.34}, "principal_values_in_HSE06_MHz": [-28.0, -16.8, -15.9], "axis_of_b_in_HSE06": "-0.56 0.56 0.61"}, {"nucleus": "²⁹Si", "count": 2, "place_Å": "-3.58 4.67 1.93", "from_the_nearest_atom_with_the_most_spin_Å": 3.82, "neighbours": "4 Si at 2.36 Å", "spin_on_each_atom": {"HSE06": 0.026, "DD-PBE0": 0.025, "r²SCAN": 0.026, "PBEsol": 0.023, "PBEsol on the mesh": 0.025}, "spin_in_its_sphere_in_HSE06": {"s": 0.002, "p": 0.01, "d": 0.001}, "isotropic_a_MHz": {"HSE06": -19.3, "DD-PBE0": -18.1, "r²SCAN": -21.9, "PBEsol": -16.2, "PBEsol on the mesh": -21.9}, "axial_b_MHz": {"HSE06": -3.47, "DD-PBE0": -3.41, "r²SCAN": -3.51, "PBEsol": -3.06, "PBEsol on the mesh": -3.03}, "principal_values_in_HSE06_MHz": [-26.2, -16.1, -15.6], "axis_of_b_in_HSE06": "-0.59 0.60 0.54"}, {"nucleus": "²⁹Si", "count": 1, "place_Å": "0.67 -2.21 -2.21", "from_the_nearest_atom_with_the_most_spin_Å": 6.08, "neighbours": "3 Si at 2.33 to 2.35 Å and 1 In at 2.54 Å", "spin_on_each_atom": {"HSE06": 0.035, "DD-PBE0": 0.038, "r²SCAN": 0.038, "PBEsol": 0.039, "PBEsol on the mesh": 0.039}, "spin_in_its_sphere_in_HSE06": {"s": 0.002, "p": 0.015}, "isotropic_a_MHz": {"HSE06": -15.2, "DD-PBE0": -13.2, "r²SCAN": -16.9, "PBEsol": -9.81, "PBEsol on the mesh": -15.8}, "axial_b_MHz": {"HSE06": -4.95, "DD-PBE0": -5.32, "r²SCAN": -5.3, "PBEsol": -5.45, "PBEsol on the mesh": -5.19}, "principal_values_in_HSE06_MHz": [-25.1, -10.3, -10.3], "axis_of_b_in_HSE06": "0.62 -0.56 -0.56"}, {"nucleus": "²⁹Si", "count": 1, "place_Å": "-0.86 4.65 4.65", "from_the_nearest_atom_with_the_most_spin_Å": 3.84, "neighbours": "4 Si at 2.36 to 2.37 Å", "spin_on_each_atom": {"HSE06": 0.021, "DD-PBE0": 0.021, "r²SCAN": 0.022, "PBEsol": 0.021, "PBEsol on the mesh": 0.021}, "spin_in_its_sphere_in_HSE06": {"s": 0.002, "p": 0.008, "d": 0.001}, "isotropic_a_MHz": {"HSE06": -15.2, "DD-PBE0": -13.5, "r²SCAN": -16.2, "PBEsol": -11.3, "PBEsol on the mesh": -17.6}, "axial_b_MHz": {"HSE06": -2.88, "DD-PBE0": -2.83, "r²SCAN": -2.9, "PBEsol": -2.74, "PBEsol on the mesh": -2.51}, "principal_values_in_HSE06_MHz": [-20.9, -12.5, -12.1], "axis_of_b_in_HSE06": "0.58 -0.58 -0.58"}, {"nucleus": "²⁹Si", "count": 2, "place_Å": "1.85 -0.93 2.05", "from_the_nearest_atom_with_the_most_spin_Å": 3.98, "neighbours": "3 Si at 2.31 to 2.36 Å and 1 Au at 2.36 Å", "spin_on_each_atom": {"HSE06": 0.062, "DD-PBE0": 0.058, "r²SCAN": 0.057, "PBEsol": 0.051, "PBEsol on the mesh": 0.054}, "spin_in_its_sphere_in_HSE06": {"s": 0.001, "p": 0.019, "d": 0.003}, "isotropic_a_MHz": {"HSE06": -7.34, "DD-PBE0": -5.16, "r²SCAN": -5.23, "PBEsol": -4.17, "PBEsol on the mesh": -8.9}, "axial_b_MHz": {"HSE06": -6.63, "DD-PBE0": -6.07, "r²SCAN": -6.15, "PBEsol": -5.2, "PBEsol on the mesh": -5.44}, "principal_values_in_HSE06_MHz": [-20.6, -1.45, 0.04], "axis_of_b_in_HSE06": "0.67 -0.61 0.43"}], "agreement_between_methods": {"about": "Each is against HSE06. The overlap is 1 − Σ|s − s′|/Σ(|s| + |s′|) over all atoms, and is 1 where their spins are the same. The counts and the mean are over the shells above that have a principal value of 5 MHz or more in HSE06, and the mean is of the changes' sizes, in the principal value whose axis lies nearest to that of HSE06's largest.", "DD-PBE0": {"overlap_of_the_atoms'_spins": 0.95, "shells_with_the_same_sign_of_a": "8 of 8", "same_strongest_shell": true, "mean_change_in_the_largest_principal_value_percent": 12}, "r²SCAN": {"overlap_of_the_atoms'_spins": 0.95, "shells_with_the_same_sign_of_a": "8 of 8", "same_strongest_shell": true, "mean_change_in_the_largest_principal_value_percent": 7}, "PBEsol": {"overlap_of_the_atoms'_spins": 0.86, "shells_with_the_same_sign_of_a": "8 of 8", "same_strongest_shell": true, "mean_change_in_the_largest_principal_value_percent": 27}}, "host_crystal": {"space_group": "Fd-3m", "primitive_cell_Å": ["0.0000 2.7221 -2.7221", "-2.7221 -2.7221 0.0000", "0.0000 2.7221 2.7221"], "supercell_matrix": [[-3, -6, -3], [-3, 0, 3], [-3, 0, -3]], "nearest_image_Å": 16.3}, "run_times": ["a rough start in PBEsol or PBEsol+U, an HSE06 relaxation, and the couplings in HSE06 and then in the three other methods, and in PBEsol on a mesh, in VASP (216 atoms): 6,351 s on 32 vCPUs (AMD EPYC)."]}